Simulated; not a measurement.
{"formula": "PdSnS", "space_group": "Pca2_1", "property": "Raman spectrum", "method": {"name": "harmonic modes at Γ, from force constants, Born charges and Raman tensors by perturbation theory in r²SCAN, with Placzek's formula for a powder's areas at 532 nm and 300 K, off resonance", "program": "The DFT code, with our own scripts for the modes, their symmetries and their areas", "known_error": "In our tests on 40 insulators, half of 110 measured Raman lines were met within 1.4%, and nine in ten within 7%."}, "notes": ["Strongest means of largest area. Widths aren't calculated, and a narrow line may stand taller.", "Only a few kinds of bond are examined in naming a mode's motion, so it may also stretch others.", "Polar modes are given at their transverse frequencies, with only the Raman area that is scattered within about 15 cm⁻¹ of those. Their longitudinal and oblique waves scatter at other frequencies, and are left out of the lines, the total and the shares.", "Stability away from Γ wasn't calculated.", "The values leave out spin–orbit coupling."], "caution": "Some of these results are doubtful; see the notes after them.", "values": {"lines_allowed_by_symmetry": 33, "strongest_line_cm-1": null, "strongest_line_percent_of_area": null, "strongest_line_efficiency_1e-9_per_cm_per_sr": null, "total_efficiency_1e-9_per_cm_per_sr": null, "lines": [{"frequency_cm-1": 85, "symmetry": "B2", "area_percent_of_strongest": null, "kinetic_energy_and_motion": "Sn 61%, Pd 32%"}, {"frequency_cm-1": 87, "symmetry": "A1", "area_percent_of_strongest": null, "kinetic_energy_and_motion": "Sn 61%, Pd 33%"}, {"frequency_cm-1": 87, "symmetry": "A2", "area_percent_of_strongest": null, "kinetic_energy_and_motion": "Sn 69%, Pd 23%"}, {"frequency_cm-1": 90, "symmetry": "B1", "area_percent_of_strongest": null, "kinetic_energy_and_motion": "Sn 60%, Pd 32%"}, {"frequency_cm-1": 96, "symmetry": "A2", "area_percent_of_strongest": null, "kinetic_energy_and_motion": "Sn 58%, Pd 39%"}, {"frequency_cm-1": 103, "symmetry": "A2", "area_percent_of_strongest": null, "kinetic_energy_and_motion": "Pd 49%, Sn 46%"}, {"frequency_cm-1": 122, "symmetry": "A1", "area_percent_of_strongest": null, "kinetic_energy_and_motion": "Sn 77%, Pd 20%"}, {"frequency_cm-1": 133, "symmetry": "B2", "area_percent_of_strongest": null, "kinetic_energy_and_motion": "Sn 66%, Pd 31%"}, {"frequency_cm-1": 135, "symmetry": "B1", "area_percent_of_strongest": null, "kinetic_energy_and_motion": "Sn 58%, Pd 39%"}, {"frequency_cm-1": 158, "symmetry": "A1", "area_percent_of_strongest": null, "kinetic_energy_and_motion": "Sn 57%, Pd 24%, S 19%"}, {"frequency_cm-1": 161, "symmetry": "B1", "area_percent_of_strongest": null, "kinetic_energy_and_motion": "Sn 54%, Pd 29%, S 16%"}, {"frequency_cm-1": 162, "symmetry": "A2", "area_percent_of_strongest": null, "kinetic_energy_and_motion": "Pd 78%, Sn 21%"}, {"frequency_cm-1": 166, "symmetry": "B1", "area_percent_of_strongest": null, "kinetic_energy_and_motion": "Pd 79%, Sn 19%"}, {"frequency_cm-1": 167, "symmetry": "B2", "area_percent_of_strongest": null, "kinetic_energy_and_motion": "Pd 83%, Sn 16%"}, {"frequency_cm-1": 171, "symmetry": "A1", "area_percent_of_strongest": null, "kinetic_energy_and_motion": "Pd 53%, Sn 34%"}, {"frequency_cm-1": 175, "symmetry": "B2", "area_percent_of_strongest": null, "kinetic_energy_and_motion": "Pd 47%, Sn 45%"}, {"frequency_cm-1": 176, "symmetry": "A1", "area_percent_of_strongest": null, "kinetic_energy_and_motion": "Pd 88%"}, {"frequency_cm-1": 178, "symmetry": "A2", "area_percent_of_strongest": null, "kinetic_energy_and_motion": "Pd 44%, Sn 41%"}, {"frequency_cm-1": 198, "symmetry": "B2", "area_percent_of_strongest": null, "kinetic_energy_and_motion": "Sn 55%, Pd 34%"}, {"frequency_cm-1": 200, "symmetry": "B1", "area_percent_of_strongest": null, "kinetic_energy_and_motion": "Sn 51%, Pd 44%"}, {"frequency_cm-1": 203, "symmetry": "A2", "area_percent_of_strongest": null, "kinetic_energy_and_motion": "Sn 53%, Pd 42%"}, {"frequency_cm-1": 242, "symmetry": "A1", "area_percent_of_strongest": null, "kinetic_energy_and_motion": "S 87%; stretches Pd–S"}, {"frequency_cm-1": 250, "symmetry": "A2", "area_percent_of_strongest": null, "kinetic_energy_and_motion": "S 83%; stretches Pd–S"}, {"frequency_cm-1": 252, "symmetry": "A1", "area_percent_of_strongest": null, "kinetic_energy_and_motion": "S 68%, Pd 29%; stretches Pd–S"}, {"frequency_cm-1": 252, "symmetry": "B2", "area_percent_of_strongest": null, "kinetic_energy_and_motion": "S 82%, Pd 17%; stretches Pd–S"}, {"frequency_cm-1": 254, "symmetry": "B1", "area_percent_of_strongest": null, "kinetic_energy_and_motion": "S 76%, Pd 22%; stretches Pd–S"}, {"frequency_cm-1": 272, "symmetry": "B2", "area_percent_of_strongest": null, "kinetic_energy_and_motion": "S 85%; stretches Pd–S"}, {"frequency_cm-1": 273, "symmetry": "A2", "area_percent_of_strongest": null, "kinetic_energy_and_motion": "S 90%; stretches Pd–S"}, {"frequency_cm-1": 274, "symmetry": "B1", "area_percent_of_strongest": null, "kinetic_energy_and_motion": "S 85%; stretches Pd–S"}, {"frequency_cm-1": 300, "symmetry": "A1", "area_percent_of_strongest": null, "kinetic_energy_and_motion": "S 91%; stretches Sn–S"}, {"frequency_cm-1": 312, "symmetry": "B2", "area_percent_of_strongest": null, "kinetic_energy_and_motion": "S 90%; stretches Sn–S"}, {"frequency_cm-1": 317, "symmetry": "B1", "area_percent_of_strongest": null, "kinetic_energy_and_motion": "S 92%; stretches Sn–S"}, {"frequency_cm-1": 318, "symmetry": "A2", "area_percent_of_strongest": null, "kinetic_energy_and_motion": "S 90%; stretches Sn–S"}], "optical_modes_by_where_symmetry_allows_them": {"Raman": "9A2", "Raman and infrared": "8A1 + 8B1 + 8B2"}, "mean_electronic_permittivity": 23.38}, "structure": {"cell": {"a": 6.181, "b": 6.186, "c": 6.15}, "sites": [["Pd", "4a", 0.0062, 0.2346, 0], ["Sn", "4a", 0.1128, 0.6354, 0.1096], ["S", "4a", 0.1228, 0.1299, 0.3764]], "relaxed_in": "r²SCAN", "starting_structure": "a calculated one from the Open Quantum Materials Database"}, "ground_state": {"method": "r²SCAN", "program": "dft", "energy_above_hull_meV_per_atom": 0, "magnetic_order": "none"}, "notes_on_the_results": {"notes": ["In r²SCAN the crystal has almost no gap, so any laser would be in resonance.", "In r²SCAN the least direct gap is only 0.42 eV, under our limit of 0.7 eV, below which a response of third order depends strongly on the gap, and may not be converged. So the lines' areas are unsettled, and nothing that rests on them counts as a value.", "By the unsettled areas, the line of largest area, at 300 cm⁻¹ and of symmetry A1, has an efficiency of 47254 × 10⁻⁹ per cm and steradian, and 26% of the area of all the transverse lines. Together, they have 182104 × 10⁻⁹ per cm and steradian.", "The line at 176 cm⁻¹ is 90% as strong as the strongest, so a small error could make them change places.", "In the vibration at 300 cm⁻¹, with the largest move of an atom taken as 0.1 Å, the first-order changes of length include +0.02 to +0.03 Å for Pd–S (2.50 to 2.51 Å long) and −0.11 Å for Sn–S (2.51 Å long).", "With a least direct gap of only 0.42 eV in r²SCAN, the Raman strengths are rough, and in our test a gap of 1.2 eV gave ZnO the wrong strongest line. They grow fast as a gap narrows, so any error in the gap shows in them, and a laser of 2.33 eV that is near the real gap, or above it, gives other strengths, by resonance.", "The remaining notes are on the crystal's structure and ground state.", "In r²SCAN, a gap as narrow as this crystal's is often half the real one, or less."]}, "run_times": {"this_property": ["r²SCAN DFPT Γ-point phonons, permittivity and Born charges with their ground state (12 atoms, 144 k-points, 900-point k-mesh for the density and further k-points of its own for the field's response): 2.8 min on 16 vCPUs (AMD EPYC).", "r²SCAN DFPT Raman tensors and χ⁽²⁾ with their ground state (12 atoms, 4×4×4 k-mesh, 7×7×7 k-mesh for the density and further k-points of its own for the field's response): 61 min on 16 vCPUs (Intel Xeon).", "Together these used 17 vCPU-hours."]}}